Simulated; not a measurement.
{"formula": "Cs2OsH7", "space_group": "C2/c", "property": "relaxed structure and formation energy", "method": {"name": "r²SCAN", "program": "dft", "known_error": "On compounds other than oxides and halides in our tests, it missed measured formation enthalpies by 0.06 eV per atom and volumes by 1.6% on average. Its competing phases and elements may have used any of our builds. Put on one zero, their energies agreed within 0.13 meV per atom in nine of ten, but about one magnetic run in fifty ended in another state."}, "notes": ["The values with spin–orbit coupling rest on a further run, with no atom moved and the spins started along c. All the others leave it out.", "The hull is built from a list of measured and predicted phases of these elements, in the same method. Most of those were relaxed by a learned potential and then loosely by DFT, which in a few left the potential's cell as it was.", "In our tests the cohesive energies of 22 transition metals missed by 0.4 eV per atom on average, and a compound carries its elements' errors in proportion.", "The formation energy leaves out zero-point energy, which matters with so much hydrogen.", "A label such as H1 counts that element's sites, in the structure's order.", "The formation energy is relative to bcc Cs, hcp Os and H₂ molecules.", "Our list of phases has no other structure of this formula, so none was compared.", "Its gap is called direct or indirect in the zone of the magnetic cell, which is twice as large as the crystal's primitive cell and folds its bands.", "r²SCAN can choose the wrong magnetic order, or give one to a crystal that really has none."], "caution": "Some of these results are doubtful; see the notes after them.", "structure": {"cell": {"a": 14.153, "b": 5.653, "c": 11.006, "beta": 127.94}, "sites": [["Cs", "8f", 0.159, 0.0208, 0.0662], ["Os", "4e", 0, 0.5261, 0.25], ["H", "4e", 0, 0.2342, 0.25], ["H", "8f", 0.0682, 0.4272, 0.18], ["H", "8f", 0.0718, 0.2387, 0.745], ["H", "8f", 0.1228, 0.4401, 0.4202]], "relaxed_in": "r²SCAN", "before_relaxation": {"source": "a calculated one from the Alexandria database", "space_group": "C2/c", "cell": {"a": 14.002, "b": 5.61, "c": 10.731, "beta": 127.71}, "sites": [["Cs", "8f", 0.1602, 0.0233, 0.0708], ["Os", "4e", 0, 0.5265, 0.25], ["H", "4e", 0, 0.2304, 0.25], ["H", "8f", 0.0662, 0.4252, 0.1737], ["H", "8f", 0.0746, 0.2353, 0.7475], ["H", "8f", 0.125, 0.4322, 0.421]]}}, "values": {"formation_energy_eV_per_atom": -0.187, "energy_above_hull_meV_per_atom": 53, "cohesive_energy_eV_per_atom": 2.77, "band_gap_eV": 1.18, "gap_is_direct": false, "least_direct_gap_eV": 1.22, "density_g_per_cm3": 4.43, "volume_Å3_per_atom": 17.36, "magnetic_order": "antiferromagnetic", "kind_of_order_is_decided_in_this_method": true, "net_moment_μB_per_formula_unit": 0.0, "formation_energy_with_spin_orbit_eV_per_atom": -0.185, "band_gap_with_spin_orbit_eV": 1.14, "dimensions_of_bonding": 3, "is_polar": false, "nearest_neighbours_Å": {"Os–H": 1.65, "Cs–H": 2.94}, "neighbours": {"Cs": "10 H at 2.94 to 3.33 Å", "Os": "7 H (1 at 1.65, 4 at 1.66 and 2 at 1.69 Å)", "H1": "1 Os at 1.65 Å and 2 Cs at 3.10 Å", "H2": "1 Os at 1.66 Å and 2 Cs at 3.12 and 3.24 Å", "H3": "1 Os at 1.69 Å and 4 Cs (2 at 3.19, 1 at 3.25 and 1 at 3.31 Å)", "H4": "1 Os at 1.66 Å and 3 Cs (1 at 2.94, 1 at 3.03 and 1 at 3.33 Å)"}, "shortest_distances_of_other_pairs_Å": {"Cs–Os": 3.76, "Cs–Cs": 3.79}, "lowest_mixture_of_other_formulas": [{"formula": "Cs3OsH7", "space_group": "Fmm2", "share_of_atoms": 0.733, "formation_energy_eV_per_atom": -0.327, "structure_is_from": "Alexandria"}, {"formula": "H2", "share_of_atoms": 0.233}, {"formula": "Os", "share_of_atoms": 0.033}], "energy_above_that_mixture_meV_per_atom": 53}, "notes_on_the_results": {"notes": ["DFT reaches this structure both by itself and after a learned potential has taken the relaxation's first steps. No distortion of lower symmetry was looked for, except any that an order of spins or orbitals brings, so the crystal may be unstable against one.", "Where a spin is spread over several atoms, as here, the gap in r²SCAN was typically about half of HSE06's in our tests."]}, "run_times": {"relaxation_and_ground_state": ["The learned potential PET-MAD, first guess at the structure, which DFT may not use (20 atoms): 13 s on 4 vCPUs (AMD EPYC).", "r²SCAN single point, 3 runs (20 atoms): from 14 s (60 k-points, light settings) to 16 s (30 k-points, spin-polarised) on 4 vCPUs (Intel Xeon), summing to 46 s.", "r²SCAN single point, 17 runs (spin-polarised): from 6 s (20 atoms, 60 k-points, light settings) to 54 s (40 atoms, 72 k-points) on 16 vCPUs (Intel Xeon), summing to 5.0 min.", "r²SCAN relaxation, 2 runs (20 atoms, spin-polarised): 13 s (30 k-points, 5 steps) and 27 s (60 k-points, 9 steps) on 16 vCPUs (Intel Xeon).", "r²SCAN single point with band energies, 3 runs (40 atoms, spin-polarised): from 34 s (12 k-points, bands at 12 k-points) to 2.0 min (72 k-points, bands at 86 k-points) on 16 vCPUs (Intel Xeon), summing to 3.9 min.", "r²SCAN+SOC single point with band energies (40 atoms, 12 k-points, bands at 12 k-points): 66 s on 16 vCPUs (Intel Xeon).", "Together these used 2.9 vCPU-hours."]}}